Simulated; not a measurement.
{"step": "TaCl5* → TaCl4* + Cl*", "face": "ε-TaN(10-11)", "about": "Part of a network of reactions for the thermal atomic layer deposition of TaN on itself. The slab was cut from the crystal at rev-vdW-DF2's lattice (a = 5.210, c = 2.913 Å), and is 9.2 Å thick, with its lowest 58% of atoms held and N outermost. In rev-vdW-DF2 it had the lowest surface energy of 12 endings with the film's own formula, of 4 low-index faces that aren't polar, each in its smallest cell. In rev-vdW-DF2's tests of this slab with Cl, CO and an adatom, a finer k-mesh than the energies' moved an energy of adsorption by up to 0.02 eV (0.7%), a wider cell (where the site was the same) by 0.006 eV (0.3%), and more held layers by 0.03 eV (1.1%), where the percentages are of those energies' mean size. Vibrations are taken on a rigid slab, so by the reduced mass the stretch of a bond to one of its N, other than H's, can be a quarter or more too low. The film is taken to be this form of the crystal, though it may grow in another, or be amorphous.", "method": "Plane-wave PAW DFT in our DFT code. rev-vdW-DF2 made the structures and vibrations, from starts that learned potentials proposed, and r²SCAN+rVV10, optB88-vdW and RPBE are single points on those structures. optB88-vdW is close kin to rev-vdW-DF2, so their agreement shows little, and RPBE has no dispersion, so it binds large fragments too weakly. A star marks what is adsorbed. Each fragment is alone in its cell on a clean face, where a film that grows is crowded and rough. Energies are electronic, with no zero-point energy unless they say so. The slab is Ta48N48, with its lowest 56 atoms held, in a cell of 1.12 nm² by 27.5 Å, with a dipole correction. Its k-mesh is 2×2 shifted for structures and 3×3 shifted for energies, which are extrapolated from a Gaussian smearing of 0.2 eV. Each energy had a search for lower electronic states. rev-vdW-DF2's also tested for a magnet, and the other methods have spin only where it found one. Wavenumbers are with the slab held still, so by the reduced mass the stretch of a bond to one of its atoms is too low, by up to about half where that atom is much the lighter. Reactants and products are each at their lowest found, and apart, from runs that aren't among those timed here. For a metal complex that any cycle doses, a whole silane, H2, O2, O3 and N2O, that is only among the forms in which it lands from the gas. Free molecules and solids were relaxed in rev-vdW-DF2 too, in cells and meshes of their own, and each method has one cutoff for them and the slab. Atoms count as bonded within 1.22 times the sum of their covalent radii plus 0.1 Å, and hollows of different stacking aren't told apart.", "search": "The learned potential PET-MAD began 18 scans and 40 guesses with the bonds half made, and refined the lowest, which it also tried at 24 other places. Another learned potential climbed from 32 copies of the lowest tops. DFT tried 4 of the lowest paths, and a lower one may exist. Moves between sites and conformers are taken to be faster than the step. One calculator jumped between all these structures, which is the likely cause of any warning on its trajectory's energy.", "known_errors": ["Against 15 barriers of small molecules on Ru, Rh, Ir and NiAl, derived from measurements (three are those of functionals that match molecular beams, one of them RPBE), the mean absolute error was 0.41 eV (46% of the mean size) in rev-vdW-DF2, 0.50 (55%) in r²SCAN+rVV10, 0.35 (39%) in optB88-vdW and 0.16 (18%) in RPBE. On average rev-vdW-DF2 put the 7 from the gas 0.56 eV (77%) too low, the 5 splittings on the surface 0.29 eV (31%) too low and the 3 recombinations 0.28 eV (22%) too high. In rev-vdW-DF2, 29 differences between them of over 0.2 eV (0.87 on average) were 58% off, and 86% had the right sign. So rev-vdW-DF2 missed our pass mark (0.2 eV and 25%, with differences under 50% off and 85% right in sign). RPBE met it. Trends between faces are barely tested. No measured case had a halogen, a precursor or a large ligand, or was on Mo or a silicide.", "In all 26 whole reactions that were checked against tabulated enthalpies (of metal halides, carbonyls and RuO₄), all four methods put the way from the gaseous precursor to the film too far uphill, by a mean 1.6 to 1.9 eV a molecule (47% to 57% of the mean size). Their spread doesn't show this error, and how it's shared among the steps is unknown.", "A random 162 steps were searched again on PET-MAD alone, about three times as hard and from another seed. In rev-vdW-DF2 its top was over 0.1 eV lower (about 14% of a typical barrier) in 24, and that much higher in 11. Only 10 of the lower ones were converged saddles that lead to the products, and those were at most 0.5 eV lower.", "As a test of the program alone, VASP made r²SCAN+rVV10 single points on the same structures for 1099 steps of smaller fragments without spin. Its barriers differed from our DFT code's by a mean 0.004 eV (0.6% of their mean size), and by at most 0.03."], "outcome": "The top is a saddle that was converged on DFT's forces, with a negative curvature along its mode. DFT relaxations from its two sides gave the structures before and after it. Those could stop at 0.05 eV/Å, so either may be a shelf and no true minimum.", "top_above_the_reactants_eV": {"rev-vdW-DF2": 0.03, "r²SCAN+rVV10": 0.02, "optB88-vdW": 0.01, "RPBE": -0.07, "range": "0.10 eV, of values near zero (0.02 eV without RPBE)"}, "top_above_the_free_molecule_eV": {"rev-vdW-DF2": -4.13, "r²SCAN+rVV10": -4.53, "optB88-vdW": -4.23, "RPBE": -2.28, "range": "2.25 eV, 59% of their mean size (0.40 eV without RPBE)", "signs": "agree"}, "reaction_energy_eV": {"rev-vdW-DF2": -1.78, "r²SCAN+rVV10": -1.93, "optB88-vdW": -1.76, "RPBE": -1.73, "range": "0.20 eV, 11% of their mean size (0.17 eV without RPBE)", "signs": "agree"}, "rates": {"about": "By transition-state theory, at kT/h over the highest in free energy of the top and the two sides, with no tunnelling, diffusion or count of equivalent paths. Where two fragments meet, a constant is per site, and is to be multiplied by both coverages. The adsorbate's atoms vibrate harmonically on a rigid slab, with imaginary modes and those under 50 cm⁻¹ raised to that, which understates the entropy of what is loosely bound.", "°C": [200, 300, 400], "forward": {"rev-vdW-DF2_zero_point_change_to_the_top_eV": 0.0, "rev-vdW-DF2_prefactor_over_the_top_at_300_°C_per_s": "4.1e+11", "log10_rate_constant_per_s": {"rev-vdW-DF2": [11.3, 11.4, 11.4], "r²SCAN+rVV10": [11.4, 11.4, 11.5], "optB88-vdW": [11.4, 11.5, 11.5], "RPBE": [12.3, 12.2, 12.1], "range": [1.0, 0.8, 0.7], "range_without_RPBE": [0.1, 0.1, 0.1]}}, "backward": {"rev-vdW-DF2_zero_point_change_to_the_top_eV": 0.01, "rev-vdW-DF2_prefactor_over_the_top_at_300_°C_per_s": "5.6e+11", "log10_rate_constant_per_s": {"rev-vdW-DF2": [-7.6, -4.3, -1.9], "r²SCAN+rVV10": [-9.1, -5.5, -3.0], "optB88-vdW": [-7.3, -4.0, -1.6], "RPBE": [-6.1, -3.0, -0.8], "range": [3.0, 2.5, 2.2], "range_without_RPBE": [1.8, 1.5, 1.4]}}, "from_the_gas": {"about": "Of an ideal gas that is trapped at every collision, and then either leaves or takes this step, on 15 sites a nm².", "collisions_per_site_and_s_at_10_Pa": [4300.0, 3900.0, 3600.0], "log10_chance_per_collision": {"rev-vdW-DF2": [0.0, 0.0, 0.0], "r²SCAN+rVV10": [0.0, 0.0, 0.0], "optB88-vdW": [0.0, 0.0, 0.0], "RPBE": [0.0, 0.0, 0.0], "range": [0.0, 0.0, 0.0], "range_without_RPBE": [0.0, 0.0, 0.0]}}}, "in_rev-vdW-DF2": {"apart": {"TaCl5*": "Ta to 1 N and 2 Ta; Cl to 1 Ta; Cl to 2 Ta (×2)", "TaCl4*": "Ta to 2 N and 4 Ta; Cl to 1 Ta (×2); Cl to 2 Ta", "Cl*": "Cl to 2 Ta"}, "along_the_path": {"before": {"eV_against_the_top_on_the_structures_mesh": -0.02, "parting_Ta1–Cl2_Å": 2.41, "bonded": "Ta to 1 N and 4 Ta; Cl to 1 Ta (×3)"}, "top": {"eV_against_the_top_on_the_structures_mesh": 0.0, "parting_Ta1–Cl2_Å": 2.54, "bonded": "Ta to 1 N and 3 Ta; Cl to 1 Ta (×3)"}, "after": {"eV_against_the_top_on_the_structures_mesh": -1.47, "parting_Ta1–Cl2_Å": 4.44, "bonded": "Ta to 1 N and 4 Ta; Cl to 2 Ta; Cl to 1 Ta (×3)"}}, "at_the_top": {"bonds_to_the_slab_Å": {"Ta1–N(s)": [2.11], "Ta1–Ta(s)": [2.93, 3.14, 3.63], "Cl3–Ta(s)": [2.48], "Cl4–Ta(s)": [2.44], "Cl6–Ta(s)": [2.46]}, "own_bonds_Å": {"Ta1–Cl2": 2.54, "Ta1–Cl3": 2.6, "Ta1–Cl4": 2.54, "Ta1–Cl5": 2.37, "Ta1–Cl6": 2.59}, "bader_charge_e": -0.97, "bader_charges_e": {"Ta1": 1.9, "Cl2": -0.61, "Cl3": -0.58, "Cl4": -0.57, "Cl5": -0.53, "Cl6": -0.58}, "work_function_eV": {"clean": 4.28, "with_it": 5.48}, "d_band_centre_of_the_bonded_atoms_when_clean_eV": 0.9, "largest_move_of_a_slab_atom_Å": 0.19, "wavenumbers_cm-1": "17i 66 76 81 93 131 132 147 163 171 188 210 232 242 256 282 296 330", "structure_Å": "Ta1 0.00 0.00 1.57; Cl2 2.47 0.51 1.92; Cl3 -2.58 0.25 1.75; Cl4 -0.91 -2.34 1.93; Cl5 0.01 0.00 3.94; Cl6 -0.56 2.49 1.97; Ta(s) 0.47 0.42 -1.29; Ta(s) -0.77 -2.22 -0.51; Ta(s) -0.70 2.94 -0.44; N(s) 0.93 -1.15 0.06; Ta(s) -2.95 0.35 -0.71"}}, "notes": ["In RPBE the top lies below the reactants or the products, so the barrier is only the rise to the higher of those."], "doubts": ["Some of these results are doubtful; see the notes after them."], "notes_on_the_results": {"doubts": ["On PET-MAD the molecule broke as it landed in 96 of 112 tries, so it probably also has a faster way to split than this one."]}, "run_times": ["a search for a fragment's poses with the learned potential PET-MAD (102 atoms): 1,587 s on 16 vCPUs (Intel Xeon).", "a search for a step's saddles with the learned potential PET-MAD (102 atoms): 855 s on 16 vCPUs (AMD EPYC).", "rev-vdW-DF2 search for a saddle and its ends in our DFT code, with the learned potential PET-MAD choosing the steps, 2 runs (102 atoms): 1,838 to 3,054 s each on 16 vCPUs (Intel Xeon).", "rev-vdW-DF2 relaxation of a slab in our DFT code (96 atoms): 72 s on 16 vCPUs (AMD EPYC).", "rev-vdW-DF2 single point on a slab in our DFT code, with a search for lower electronic states, 3 runs (96 to 102 atoms): 88 to 1,809 s each on 16 vCPUs (AMD EPYC, Intel Xeon).", "r²SCAN+rVV10 single point on a slab in our DFT code, with a search for lower electronic states, 2 runs (96 to 102 atoms): 280 to 362 s each on 16 vCPUs (AMD EPYC, Intel Xeon).", "optB88-vdW single point on a slab in our DFT code, with a search for lower electronic states, 2 runs (96 to 102 atoms): 127 to 128 s each on 16 vCPUs (Intel Xeon).", "RPBE single point on a slab in our DFT code, with a search for lower electronic states, 2 runs (96 to 102 atoms): 103 to 314 s each on 16 vCPUs (Intel Xeon).", "searches for saddles and their ends with a learned potential, and not DFT (102 atoms): 26 s on one shared H100.", "rev-vdW-DF2 force constants of an adsorbate by finite differences in our DFT code (102 atoms): 1,290 s on 16 vCPUs (Intel Xeon)."]}